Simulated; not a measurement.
{"formula": "Bi2S6O21", "space_group": "P-1", "property": "point defect", "of": {"defect": "Cl on O's site", "site": ["O", "2i", 0.2256, 0.703, 0.0254]}, "method": {"name": "HSE06 supercell at one k-point, with the atoms relaxed from where r²SCAN left them after a search in PBEsol, and corrected for its size, with r²SCAN's changes of energy in a larger supercell of 232 atoms", "program": "VASP 6.6.1, with our DFT code for the band gap and the permittivities, and pydefect 0.10.1 for the correction", "known_error": "Twenty donors' levels were 0.13 eV from measured ones on average, but the eight deeper than 0.1 eV were 0.3 off and the worst 1.2; those tests had no larger supercell and no relaxation in the hybrid."}, "notes": ["Only the nearest neighbours are listed, so longer bonds may be left out. An element's sites are numbered in the order in which the structure lists them.", "In such a compound of Bi, HSE06's gap may be too wide as well as too narrow, and the levels' depths err with it.", "The remaining notes are on the crystal's structure and ground state.", "With spin–orbit coupling a gap in r²SCAN is usually too narrow, so it needn't be nearer the real one than the gap without."], "caution": "Some of these results are doubtful; see the notes after them.", "values": {"host_band_gap_eV": 6.01, "stable_charges": [1, -1], "transition_levels": [{"charges": "+1/-1", "above_valence_band_eV": 3.25, "below_conduction_band_eV": 2.77}]}, "structure": {"cell": {"a": 6.623, "b": 10.239, "c": 11.66, "alpha": 90.78, "beta": 96.42, "gamma": 94.46}, "sites": [["Bi", "2i", 0.0821, 0.0927, 0.2639], ["Bi", "2i", 0.3326, 0.4138, 0.7196], ["S", "2i", 0.0812, 0.8112, 0.4512], ["S", "2i", 0.1413, 0.445, 0.2375], ["S", "2i", 0.172, 0.1672, 0.9297], ["S", "2i", 0.2023, 0.6686, 0.9063], ["S", "2i", 0.4268, 0.0694, 0.7733], ["S", "2i", 0.4586, 0.7022, 0.5398], ["O", "2i", 0.0028, 0.9106, 0.1304], ["O", "2i", 0.0054, 0.5087, 0.6904], ["O", "2i", 0.0236, 0.422, 0.1108], ["O", "2i", 0.0314, 0.8035, 0.569], ["O", "2i", 0.0747, 0.2476, 0.6344], ["O", "2i", 0.16, 0.9409, 0.42], ["O", "2i", 0.1761, 0.7761, 0.8259], ["O", "2i", 0.1834, 0.1666, 0.0529], ["O", "2i", 0.206, 0.2969, 0.8826], ["O", "2i", 0.2148, 0.3203, 0.2734], ["O", "2i", 0.2256, 0.703, 0.0254], ["O", "2i", 0.2433, 0.0081, 0.707], ["O", "2i", 0.2609, 0.7162, 0.442], ["O", "2i", 0.306, 0.5423, 0.2217], ["O", "2i", 0.3455, 0.5789, 0.8708], ["O", "2i", 0.3702, 0.0881, 0.9049], ["O", "2i", 0.3736, 0.6258, 0.6294], ["O", "2i", 0.4087, 0.0141, 0.2096], ["O", "2i", 0.4178, 0.3733, 0.5282], ["O", "2i", 0.4577, 0.1683, 0.426], ["O", "2i", 0.4846, 0.1992, 0.7338]], "relaxed_in": "r²SCAN", "starting_structure": "a calculated one from the Materials Project"}, "ground_state": {"method": "r²SCAN", "program": "our DFT code", "energy_above_hull_meV_per_atom": 0, "magnetic_order": "none"}, "notes_on_the_results": {"notes": ["Charges from +1 to −1 were calculated, in a supercell of 116 atoms whose images lie 11.8 Å apart. There, at one mean-value k-point, away from Γ, VASP relaxed 34 defect structures with PBEsol, and then, with r²SCAN, the best at each charge that the defect held. A relaxation stops, often at its first step in the second functional, once it is predicted to gain under 4 meV more in the first or 8 meV in the second, and that gain is counted. One that runs out of steps may have up to 50 meV left. The size correction (after Kumagai and Oba) uses a static permittivity of 9.9 to 17.2 by axis. Each of three sites of O had its own search through the charges. The numbers here are for the site O11, on which the defect costs least in r²SCAN, to within 0.05 eV, at a charge of −1. Of the 21 sites that O has, only three were calculated.", "VASP then relaxed the perfect cell and three of the defect's structures in HSE06, on the same lattice. The perfect cell's atoms moved by up to 0.06 Å, which gained 0.42 eV, and the defect's structures were given the same moves beforehand. The valence-band top is the perfect cell's highest level, moved by r²SCAN's step from its k-point to the true top. The gap of 6.01 eV is HSE06's by our DFT code on r²SCAN's structure, plus the 0.06 eV by which relaxing widened it at the cell's k-point. These values leave out spin–orbit coupling, which narrows the ground state's gap by 1.14 eV.", "With r²SCAN, VASP also relaxed the states that are stable or nearly so in a larger supercell, of 232 atoms whose images lie 15.4 Å apart, and corrected them likewise. That changed their energies by +0.04 eV at +1, −0.02 eV at 0 and +0.04 eV at −1. HSE06 wasn't run in that cell, and its energies at those charges are given the same changes.", "As the Fermi level rises through the gap, the defect's charge goes from +1 to −1. (+1/−1) lies 3.25 eV above the valence-band top and 2.77 eV below the conduction-band bottom. It takes more than one electron at once (negative U), and there the charge 0 lies 0.75 eV higher.", "Counting from the valence-band top, the study from r²SCAN's energies, in HSE06's gap of 5.95 eV on r²SCAN's structure, has (+1/−1) at 3.13 eV.", "At a charge of +1, it has 1 S at 1.91 Å, where O had 1 S at 1.41 Å, and lies 0.4 Å off the site. At a charge of −1, it has 1 S at 2.02 Å, where O had 1 S at 1.41 Å, and lies 1.6 Å off the site, and 5 O atoms have moved 0.6 to 0.8 Å away from the defect's site.", "The defect's own relaxation in HSE06 gained 0.03 eV at +1, 0.03 eV at 0 and 0.05 eV at −1.", "The levels on the other sites are only for information, and are from r²SCAN's energies in the first supercell, counted from HSE06's valence-band top. On O21 it costs 0.29 eV more in mid-gap, and has (+1/−1) at 3.26 eV. On O13 it costs 0.28 eV more in mid-gap, and has (+1/0) unsettled at 2.34 eV; (0/−1) at 3.18 eV.", "The remaining notes are on the crystal's structure and ground state.", "The ground state's band edges weren't searched for again with spin–orbit coupling, so its gap with that may be too wide.", "Without spin–orbit coupling, a wide gap in r²SCAN of an oxide of Bi is typically within about 10% of the measured edge of absorption."]}, "run_times": {"this_property": ["Our DFT code, r²SCAN single point, 2 runs (58 atoms): 15 s (16 k-points) and 37 s (60 k-points) on 16 vCPUs (AMD EPYC).", "Our DFT code, HSE06 single point with band energies (58 atoms, 8 k-points, bands at 4 k-points): 5.1 min on 32 vCPUs (AMD EPYC).", "Our DFT code, r²SCAN single point with band energies (58 atoms, 30 k-points, bands at 4 k-points): 27 s on 16 vCPUs (AMD EPYC).", "Our DFT code, r²SCAN DFPT Γ-point phonons, permittivity and Born charges with their ground state (58 atoms, 16 k-points, further k-points of its own for the field's response): 5.3 min on 16 vCPUs (AMD EPYC).", "pydefect, finite-size charge corrections, 42 runs: 2 to 4 s each on 4 vCPUs, summing to 1.9 min.", "Its runs, timed or not, include those on the perfect crystal, and the semilocal search for the defect's structures."]}}